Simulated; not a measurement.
{"formula": "C2H5O2N", "space_group": "P2_1", "property": "electric field gradients and quadrupole couplings", "method": {"name": "r²SCAN+rVV10", "program": "dft", "known_error": "In our tests on 74 crystals, 83 quadrupole couplings of various elements lay typically 10% from the measured ones, and within 25% four times in five, though small ones can be far off."}, "notes": ["The gradients are for atoms at rest. Vzz is the tensor's principal value of largest size. A coupling is the size of eQVzz/h, for the isotope's tabulated quadrupole moment Q (Stone, IAEA, INDC(NDS)-0833, 2021). A site's number counts its element's sites in the structure's order.", "Our tests had no ²H, and no ¹⁴N in a molecule. Where water or a CH₃, NH₃ or NH₄ group turns, a measured coupling is an average, and can be far smaller.", "The remaining notes are on the crystal's structure and ground state.", "In a crystal of molecules, the gap in r²SCAN+rVV10 was typically 35 to 45% narrower than by G₀W₀ in our tests."], "values": {"sites": {"C1": {"Vzz_1e21_V_per_m2": 3.44, "asymmetry": 0.2}, "C2": {"Vzz_1e21_V_per_m2": 3.86, "asymmetry": 0.2}, "H1": {"Vzz_1e21_V_per_m2": 2.72, "asymmetry": 0.09, "isotope": "2H", "quadrupole_coupling_size_MHz": 0.188, "highest_NQR_line_MHz": 0.145}, "H2": {"Vzz_1e21_V_per_m2": 2.59, "asymmetry": 0.06, "isotope": "2H", "quadrupole_coupling_size_MHz": 0.179, "highest_NQR_line_MHz": 0.137}, "H3": {"Vzz_1e21_V_per_m2": 2.98, "asymmetry": 0.02, "isotope": "2H", "quadrupole_coupling_size_MHz": 0.206, "highest_NQR_line_MHz": 0.155}, "H4": {"Vzz_1e21_V_per_m2": 2.03, "asymmetry": 0.03, "isotope": "2H", "quadrupole_coupling_size_MHz": 0.14, "highest_NQR_line_MHz": 0.106}, "H5": {"Vzz_1e21_V_per_m2": 2.35, "asymmetry": 0.08, "isotope": "2H", "quadrupole_coupling_size_MHz": 0.163, "highest_NQR_line_MHz": 0.125}, "O1": {"Vzz_1e21_V_per_m2": -12.8, "asymmetry": 0.54, "isotope": "17O", "quadrupole_coupling_size_MHz": 7.89, "highest_NQR_line_MHz": 2.25}, "O2": {"Vzz_1e21_V_per_m2": -12.0, "asymmetry": 0.58, "isotope": "17O", "quadrupole_coupling_size_MHz": 7.42, "highest_NQR_line_MHz": 2.1}, "N": {"Vzz_1e21_V_per_m2": 2.81, "asymmetry": 0.49, "Vzz_axis": "towards a neighbouring C", "isotope": "14N", "quadrupole_coupling_size_MHz": 1.39, "highest_NQR_line_MHz": 1.21}}}, "structure": {"cell": {"a": 5.021, "b": 6.016, "c": 5.384, "beta": 113.94}, "sites": [["C", "2a", 0.1182, 0, 0.2678], ["C", "2a", 0.1442, 0.9826, 0.5589], ["H", "2a", 0.0888, 0.4328, 0.8752], ["H", "2a", 0.128, 0.1765, 0.2236], ["H", "2a", 0.3481, 0.7168, 0.2591], ["H", "2a", 0.3559, 0.912, 0.0372], ["H", "2a", 0.4388, 0.44, 0.6267], ["O", "2a", 0.0824, 0.5155, 0.4015], ["O", "2a", 0.3937, 0.9457, 0.7419], ["N", "2a", 0.3594, 0.8849, 0.232]], "relaxed_in": "r²SCAN+rVV10", "starting_structure": "a measured one from the Crystallography Open Database"}, "ground_state": {"method": "r²SCAN+rVV10", "program": "dft", "energy_above_hull_meV_per_atom": 91, "magnetic_order": "none"}, "notes_on_the_results": {"notes": ["By Löwdin's projections, N's p orbital along the axis of Vzz holds 1.26 electrons, and the two across it 1.42 each on average. These counts move charge from anions to cations, so they compare only between sites with like neighbours, and to about 0.03 electron. In our tests an imbalance of under 0.2 electron followed the gradient poorly.", "The remaining notes are on the crystal's structure and ground state.", "Its volume ends 6% smaller than in the measured structure from which it began. The calculation leaves out thermal and zero-point expansion."]}, "run_times": {"this_property": ["r²SCAN+rVV10 single point with electric field gradients (20 atoms, 252 k-points): 8 s on 16 vCPUs (AMD EPYC).", "r²SCAN+rVV10 single point (20 atoms, 252 k-points): 7 s on 16 vCPUs (AMD EPYC).", "Together these used 4.0 vCPU-minutes."]}}